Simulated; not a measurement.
{"material": "amorphous Hf₀.₉Nb₀.₁O₂.₀₅ on 4H-SiC", "family": "amorphous insulators on GaN and silicon carbide", "design": {"channel": "4H-SiC", "host": "Hf", "guest": "Nb", "share": 0.1, "nitrogen": 0}, "what": "one periodic stack of amorphous Hf₀.₉Nb₀.₁O₂.₀₅ and 4H-SiC(0001), with two interfaces", "formula": "Hf32Nb4C120H24O86Si120", "method": "Quenched from the melt with the learned potential PET-MAD, and partly relaxed in r²SCAN with the channel's inner planes held. The barriers use this stack's line-up, HSE06 edges for the channel, and dielectric-dependent PBE0 edges for the vibrating glass. The channel is two mirrored halves, whose backs are capped with hydrogen and face each other across a gap.", "check_against_measurements": {"summary": "Barriers for holes were compared with 18 photoemission values from three groups, mostly of simple oxides on GaN. A change of insulator within one group's values was 0.63 eV off, against 1.03 eV for predicting no change, but among the metal oxides alone it was hardly better than predicting no change. Barriers for electrons failed the same check (1.6 eV off, no better than no change), and oxynitrides, the interface's own dipole and the other properties are unchecked.", "properties": {"barrier for holes": {"bar": "missed, with an error in a change of 0.63 eV, where 0.5 was allowed and predicting no change gives 1.03", "least_change_taken_as_resolved": "0.65 eV"}}, "failed": {"barrier for electrons": "an error in a change of 1.63 eV, against a bar of 0.50 and 1.60 for predicting no change"}}, "known_limit": "Against 12 measured cases on GaN and SiC, ten of this method's conduction edges were within about 0.8 eV, as often high as low. MgO's was about 3 eV too low, and that of an oxide of Al and Ti 1.5 eV too high. So a change in the barrier for electrons between insulators was no better than predicting none.", "caveats": ["By our own rule, a cell is partly crystallised if its cations' strongest Bragg peak is over half a perfect crystal's. Glassy ones have 0.15 to 0.4 of it, and some lie between.", "The hybrid's gaps of these glasses can miss those of real films by about 2 eV either way. Silica's is 9.9 eV against a measured 8.9 (Afanas'ev and Stesmans, 2000), and MgO's barriers on GaN are 2.3 eV for holes and 0.1 for electrons, against a measured 1.2 and 2.8 (Supardan and colleagues, 2019)."], "against_photoemission": "This very pair wasn't compared. In the check's HfO₂ on 4H-SiC, the insulator's conduction edge over the channel's valence edge is 0.23 eV above one group's measured value, and the barrier for holes is 0.57 eV above one group's measured value. This design may miss by another amount.", "quench_ps": 13.8, "partly_crystallised": false, "strongest_bragg_peak_of_the_cations": 0.235, "barriers_ev": {"electrons": 1.025, "holes": 1.72}, "r2scan_gap_at_one_k_point_ev": 2.459, "largest_force_left_ev_angstrom": 0.075, "structure_from_learned_potential": {"lattice_angstrom": [[9.228, 5.328, 0.0], [-9.228, 5.328, 0.0], [0.0, 0.0, 46.64]], "sites_fractional": [["Si", 0.9938, 0.4986, 0.5883], ["Si", 0.1636, 0.8351, 0.5889], ["Si", 0.9967, 0.0008, 0.5871], ["Si", 0.1623, 0.3364, 0.5874], ["Si", 0.3331, 0.6688, 0.5884], ["Si", 0.3303, 0.1666, 0.5873], ["Si", 0.4996, 0.5001, 0.5871], ["Si", 0.663, 0.8344, 0.5871], ["Si", 0.4966, 0.9982, 0.5874], ["Si", 0.6608, 0.3287, 0.588], ["Si", 0.8302, 0.6682, 0.5871], ["Si", 0.8332, 0.1658, 0.5879], ["C", 0.163, 0.6664, 0.5758], ["C", 0.3305, 0.0002, 0.5744], ["C", 0.164, 0.169, 0.5745], ["C", 0.3311, 0.5003, 0.5745], ["C", 0.4971, 0.8335, 0.5736], ["C", 0.4975, 0.3318, 0.574], ["C", 0.6638, 0.6676, 0.574], ["C", 0.8315, 0.0001, 0.5738], ["C", 0.6655, 0.1654, 0.5747], ["C", 0.8282, 0.4981, 0.5745], ["C", 0.9982, 0.8347, 0.5741], ["C", 0.9973, 0.3346, 0.5742], ["Si", 0.1659, 0.6667, 0.5344], ["Si", 0.3327, 0.9998, 0.5338], ["Si", 0.1662, 0.1672, 0.5336], ["Si", 0.3328, 0.5001, 0.5338], ["Si", 0.4994, 0.8333, 0.5335], ["Si", 0.4998, 0.3329, 0.5335], ["Si", 0.6661, 0.6669, 0.5335], ["Si", 0.8329, 1.0, 0.5335], ["Si", 0.6666, 0.1665, 0.5339], ["Si", 0.8324, 0.4994, 0.5338], ["Si", 0.9998, 0.8336, 0.5337], ["Si", 0.9996, 0.3337, 0.5336], ["C", 0.1667, 0.5, 0.5202], ["C", 0.3333, 0.8333, 0.5202], ["C", 0.1667, 1.0, 0.5202], ["C", 0.3333, 0.3333, 0.5202], ["C", 0.5, 0.6667, 0.5202], ["C", 0.5, 0.1667, 0.5202], ["C", 0.6667, 0.5, 0.5202], ["C", 0.8333, 0.8333, 0.5202], ["C", 0.6667, 1.0, 0.5202], ["C", 0.8333, 0.3333, 0.5202], ["C", 0.0, 0.6667, 0.5202], ["C", 0.0, 0.1667, 0.5202], ["Si", 0.1667, 0.5, 0.4796], ["Si", 0.3333, 0.8333, 0.4796], ["Si", 0.1667, 1.0, 0.4796], ["Si", 0.3333, 0.3333, 0.4796], ["Si", 0.5, 0.6667, 0.4796], ["Si", 0.5, 0.1667, 0.4796], ["Si", 0.6667, 0.5, 0.4796], ["Si", 0.8333, 0.8333, 0.4796], ["Si", 0.6667, 1.0, 0.4796], ["Si", 0.8333, 0.3333, 0.4796], ["Si", 0.0, 0.6667, 0.4796], ["Si", 0.0, 0.1667, 0.4796], ["C", 0.1667, 0.6667, 0.4661], ["C", 0.3333, 0.0, 0.4661], ["C", 0.1667, 0.1667, 0.4661], ["C", 0.3333, 0.5, 0.4661], ["C", 0.5, 0.8333, 0.4661], ["C", 0.5, 0.3333, 0.4661], ["C", 0.6667, 0.6667, 0.4661], ["C", 0.8333, 0.0, 0.4661], ["C", 0.6667, 0.1667, 0.4661], ["C", 0.8333, 0.5, 0.4661], ["C", 0.0, 0.8333, 0.4661], ["C", 0.0, 0.3333, 0.4661], ["Si", 0.1667, 0.6667, 0.4256], ["Si", 0.3333, 0.0, 0.4256], ["Si", 0.1667, 0.1667, 0.4256], ["Si", 0.3333, 0.5, 0.4256], ["Si", 0.5, 0.8333, 0.4256], ["Si", 0.5, 0.3333, 0.4256], ["Si", 0.6667, 0.6667, 0.4256], ["Si", 0.8333, 0.0, 0.4256], ["Si", 0.6667, 0.1667, 0.4256], ["Si", 0.8333, 0.5, 0.4256], ["Si", 0.0, 0.8333, 0.4256], ["Si", 0.0, 0.3333, 0.4256], ["C", 1.0, 0.5, 0.4122], ["C", 0.1667, 0.8333, 0.4122], ["C", 0.0, 0.0, 0.4122], ["C", 0.1667, 0.3333, 0.4122], ["C", 0.3333, 0.6667, 0.4122], ["C", 0.3333, 0.1667, 0.4122], ["C", 0.5, 0.5, 0.4122], ["C", 0.6667, 0.8333, 0.4122], ["C", 0.5, 1.0, 0.4122], ["C", 0.6667, 0.3333, 0.4122], ["C", 0.8333, 0.6667, 0.4122], ["C", 0.8333, 0.1667, 0.4122], ["Si", 1.0, 0.5, 0.3716], ["Si", 0.1667, 0.8333, 0.3716], ["Si", 0.0, 0.0, 0.3716], ["Si", 0.1667, 0.3333, 0.3716], ["Si", 0.3333, 0.6667, 0.3716], ["Si", 0.3333, 0.1667, 0.3716], ["Si", 0.5, 0.5, 0.3716], ["Si", 0.6667, 0.8333, 0.3716], ["Si", 0.5, 1.0, 0.3716], ["Si", 0.6667, 0.3333, 0.3716], ["Si", 0.8333, 0.6667, 0.3716], ["Si", 0.8333, 0.1667, 0.3716], ["C", 0.1667, 0.6667, 0.3581], ["C", 0.3333, 0.0, 0.3581], ["C", 0.1667, 0.1667, 0.3581], ["C", 0.3333, 0.5, 0.3581], ["C", 0.5, 0.8333, 0.3581], ["C", 0.5, 0.3333, 0.3581], ["C", 0.6667, 0.6667, 0.3581], ["C", 0.8333, 0.0, 0.3581], ["C", 0.6667, 0.1667, 0.3581], ["C", 0.8333, 0.5, 0.3581], ["C", 0.0, 0.8333, 0.3581], ["C", 0.0, 0.3333, 0.3581], ["H", 0.1667, 0.6667, 0.3352], ["H", 0.3333, 0.0, 0.3352], ["H", 0.1667, 0.1667, 0.3352], ["H", 0.3333, 0.5, 0.3352], ["H", 0.5, 0.8333, 0.3352], ["H", 0.5, 0.3333, 0.3352], ["H", 0.6667, 0.6667, 0.3352], ["H", 0.8333, 0.0, 0.3352], ["H", 0.6667, 0.1667, 0.3352], ["H", 0.8333, 0.5, 0.3352], ["H", 0.0, 0.8333, 0.3352], ["H", 0.0, 0.3333, 0.3352], ["Si", 0.9995, 0.5006, 0.0023], ["Si", 0.1675, 0.8389, 0.001], ["Si", 0.9986, 0.0041, 0.0007], ["Si", 0.164, 0.3369, 0.0005], ["Si", 0.3368, 0.6682, 0.0002], ["Si", 0.3317, 0.1687, 0.9995], ["Si", 0.4958, 0.4989, 0.9994], ["Si", 0.6673, 0.8394, 0.998], ["Si", 0.502, 0.0062, 0.999], ["Si", 0.6665, 0.3362, 0.0003], ["Si", 0.8349, 0.667, 0.9991], ["Si", 0.8326, 0.1707, 0.0005], ["C", 0.1688, 0.6703, 0.0133], ["C", 0.3346, 0.0034, 0.0132], ["C", 0.1666, 0.1703, 0.0132], ["C", 0.3322, 0.5017, 0.014], ["C", 0.5005, 0.8373, 0.0125], ["C", 0.499, 0.3346, 0.0134], ["C", 0.6667, 0.6692, 0.0113], ["C", 0.832, 0.003, 0.0134], ["C", 0.6663, 0.1696, 0.0137], ["C", 0.8329, 0.5017, 0.0137], ["C", 0.999, 0.8353, 0.0135], ["C", 0.9983, 0.3344, 0.0145], ["Si", 0.1675, 0.6675, 0.0541], ["Si", 0.3339, 0.0008, 0.0539], ["Si", 0.1669, 0.1675, 0.0539], ["Si", 0.3333, 0.5003, 0.0541], ["Si", 0.5003, 0.8342, 0.0535], ["Si", 0.4996, 0.3334, 0.0538], ["Si", 0.6668, 0.6674, 0.053], ["Si", 0.8327, 0.0002, 0.0538], ["Si", 0.6664, 0.1669, 0.054], ["Si", 0.8328, 0.5002, 0.0542], ["Si", 0.9995, 0.8334, 0.054], ["Si", 0.9995, 0.333, 0.0545], ["C", 0.1667, 0.5, 0.0674], ["C", 0.3333, 0.8333, 0.0674], ["C", 0.1667, 1.0, 0.0674], ["C", 0.3333, 0.3333, 0.0674], ["C", 0.5, 0.6667, 0.0674], ["C", 0.5, 0.1667, 0.0674], ["C", 0.6667, 0.5, 0.0674], ["C", 0.8333, 0.8333, 0.0674], ["C", 0.6667, 1.0, 0.0674], ["C", 0.8333, 0.3333, 0.0674], ["C", 0.0, 0.6667, 0.0674], ["C", 0.0, 0.1667, 0.0674], ["Si", 0.1667, 0.5, 0.108], ["Si", 0.3333, 0.8333, 0.108], ["Si", 0.1667, 1.0, 0.108], ["Si", 0.3333, 0.3333, 0.108], ["Si", 0.5, 0.6667, 0.108], ["Si", 0.5, 0.1667, 0.108], ["Si", 0.6667, 0.5, 0.108], ["Si", 0.8333, 0.8333, 0.108], ["Si", 0.6667, 1.0, 0.108], ["Si", 0.8333, 0.3333, 0.108], ["Si", 0.0, 0.6667, 0.108], ["Si", 0.0, 0.1667, 0.108], ["C", 0.1667, 0.6667, 0.1215], ["C", 0.3333, 0.0, 0.1215], ["C", 0.1667, 0.1667, 0.1215], ["C", 0.3333, 0.5, 0.1215], ["C", 0.5, 0.8333, 0.1215], ["C", 0.5, 0.3333, 0.1215], ["C", 0.6667, 0.6667, 0.1215], ["C", 0.8333, 0.0, 0.1215], ["C", 0.6667, 0.1667, 0.1215], ["C", 0.8333, 0.5, 0.1215], ["C", 0.0, 0.8333, 0.1215], ["C", 0.0, 0.3333, 0.1215], ["Si", 0.1667, 0.6667, 0.162], ["Si", 0.3333, 0.0, 0.162], ["Si", 0.1667, 0.1667, 0.162], ["Si", 0.3333, 0.5, 0.162], ["Si", 0.5, 0.8333, 0.162], ["Si", 0.5, 0.3333, 0.162], ["Si", 0.6667, 0.6667, 0.162], ["Si", 0.8333, 0.0, 0.162], ["Si", 0.6667, 0.1667, 0.162], ["Si", 0.8333, 0.5, 0.162], ["Si", 0.0, 0.8333, 0.162], ["Si", 0.0, 0.3333, 0.162], ["C", 1.0, 0.5, 0.1753], ["C", 0.1667, 0.8333, 0.1753], ["C", 0.0, 0.0, 0.1753], ["C", 0.1667, 0.3333, 0.1753], ["C", 0.3333, 0.6667, 0.1753], ["C", 0.3333, 0.1667, 0.1753], ["C", 0.5, 0.5, 0.1753], ["C", 0.6667, 0.8333, 0.1753], ["C", 0.5, 1.0, 0.1753], ["C", 0.6667, 0.3333, 0.1753], ["C", 0.8333, 0.6667, 0.1753], ["C", 0.8333, 0.1667, 0.1753], ["Si", 1.0, 0.5, 0.2159], ["Si", 0.1667, 0.8333, 0.2159], ["Si", 0.0, 0.0, 0.2159], ["Si", 0.1667, 0.3333, 0.2159], ["Si", 0.3333, 0.6667, 0.2159], ["Si", 0.3333, 0.1667, 0.2159], ["Si", 0.5, 0.5, 0.2159], ["Si", 0.6667, 0.8333, 0.2159], ["Si", 0.5, 1.0, 0.2159], ["Si", 0.6667, 0.3333, 0.2159], ["Si", 0.8333, 0.6667, 0.2159], ["Si", 0.8333, 0.1667, 0.2159], ["C", 0.1667, 0.6667, 0.2295], ["C", 0.3333, 0.0, 0.2295], ["C", 0.1667, 0.1667, 0.2295], ["C", 0.3333, 0.5, 0.2295], ["C", 0.5, 0.8333, 0.2295], ["C", 0.5, 0.3333, 0.2295], ["C", 0.6667, 0.6667, 0.2295], ["C", 0.8333, 0.0, 0.2295], ["C", 0.6667, 0.1667, 0.2295], ["C", 0.8333, 0.5, 0.2295], ["C", 0.0, 0.8333, 0.2295], ["C", 0.0, 0.3333, 0.2295], ["H", 0.1667, 0.6667, 0.2524], ["H", 0.3333, 0.0, 0.2524], ["H", 0.1667, 0.1667, 0.2524], ["H", 0.3333, 0.5, 0.2524], ["H", 0.5, 0.8333, 0.2524], ["H", 0.5, 0.3333, 0.2524], ["H", 0.6667, 0.6667, 0.2524], ["H", 0.8333, 0.0, 0.2524], ["H", 0.6667, 0.1667, 0.2524], ["H", 0.8333, 0.5, 0.2524], ["H", 0.0, 0.8333, 0.2524], ["H", 0.0, 0.3333, 0.2524], ["O", 0.2155, 0.1012, 0.8011], ["O", 0.1945, 0.594, 0.7659], ["O", 0.5566, 0.3811, 0.7852], ["Hf", 0.0457, 0.6851, 0.769], ["Hf", 0.2224, 0.7582, 0.8348], ["Hf", 0.1547, 0.6559, 0.9439], ["O", 0.745, 0.7804, 0.8576], ["O", 0.3998, 0.4326, 0.6832], ["Hf", 0.8696, 0.2047, 0.7149], ["O", 0.9734, 0.4797, 0.6237], ["O", 0.2105, 0.3497, 0.7931], ["O", 0.0464, 0.7367, 0.851], ["Hf", 0.8017, 0.5122, 0.649], ["Hf", 0.3197, 0.491, 0.8299], ["O", 0.7109, 0.221, 0.7864], ["O", 0.3338, 0.6599, 0.9642], ["O", 0.4929, 0.9966, 0.6224], ["Hf", 0.0632, 0.1253, 0.8174], ["O", 0.5393, 0.8975, 0.7913], ["O", 0.3345, 0.163, 0.9644], ["O", 0.493, 0.4895, 0.8526], ["O", 0.6839, 0.0373, 0.8441], ["O", 0.3298, 0.6573, 0.6828], ["O", 0.6665, 0.8614, 0.9633], ["Hf", 0.9263, 0.8023, 0.8727], ["O", 0.9285, 0.147, 0.6757], ["O", 0.4765, 0.576, 0.9056], ["Hf", 0.003, 0.8629, 0.9389], ["Hf", 0.8101, 0.9478, 0.6549], ["Hf", 0.5696, 0.6171, 0.706], ["O", 0.1591, 0.3449, 0.6246], ["O", 0.1778, 0.5224, 0.9191], ["O", 0.9956, 0.0046, 0.6229], ["O", 0.4945, 0.4867, 0.622], ["O", 0.0352, 0.6993, 0.918], ["O", 0.8328, 0.1788, 0.9652], ["Hf", 0.5004, 0.2111, 0.9384], ["Hf", 0.5871, 0.1422, 0.6562], ["Hf", 0.5531, 0.056, 0.8705], ["O", 0.2694, 0.0245, 0.7172], ["O", 0.8305, 0.755, 0.9138], ["O", 0.4441, 0.5849, 0.794], ["Hf", 0.4085, 0.418, 0.7658], ["O", 0.0588, 0.6498, 0.7275], ["Hf", 0.1249, 0.972, 0.6514], ["O", 0.5957, 0.2587, 0.8571], ["O", 0.9273, 0.4869, 0.7905], ["O", 0.6159, 0.7578, 0.7462], ["O", 0.8518, 0.6644, 0.9639], ["O", 0.6522, 0.0846, 0.7191], ["O", 0.229, 0.1671, 0.6722], ["O", 0.3201, 0.171, 0.6229], ["O", 0.3897, 0.6859, 0.8505], ["Nb", 0.4501, 0.0063, 0.7181], ["O", 0.5967, 0.4055, 0.9182], ["O", 0.3645, 0.5434, 0.7349], ["O", 0.8499, 0.1674, 0.6229], ["Hf", 0.9851, 0.3016, 0.9326], ["O", 0.77, 0.5458, 0.8797], ["O", 0.1618, 0.5423, 0.8219], ["O", 0.1957, 0.2883, 0.8485], ["O", 0.0374, 0.8738, 0.7588], ["O", 0.5123, 0.2038, 0.6911], ["Nb", 0.0539, 0.3996, 0.7867], ["O", 0.9462, 0.8876, 0.6717], ["Hf", 0.1834, 0.1663, 0.884], ["Nb", 0.5729, 0.399, 0.8751], ["Hf", 0.7281, 0.0575, 0.8037], ["Hf", 0.4667, 0.8073, 0.6552], ["O", 0.1596, 0.8498, 0.6236], ["O", 0.9964, 0.001, 0.9659], ["O", 0.6637, 0.8436, 0.6219], ["O", 0.3598, 0.9331, 0.8567], ["O", 0.4058, 0.9436, 0.6758], ["O", 0.4496, 0.0793, 0.7562], ["Hf", 0.6726, 0.006, 0.9346], ["Nb", 0.724, 0.3873, 0.7705], ["O", 0.3694, 0.8103, 0.7316], ["O", 0.887, 0.0432, 0.7312], ["O", 0.5167, 0.0284, 0.9636], ["O", 0.7716, 0.3718, 0.7318], ["O", 0.0284, 0.0115, 0.8536], ["O", 0.8673, 0.978, 0.7925], ["Hf", 0.3313, 0.4782, 0.9352], ["O", 0.1636, 0.8382, 0.9652], ["O", 0.6517, 0.3179, 0.6238], ["O", 0.8599, 0.1132, 0.9145], ["O", 0.8259, 0.6039, 0.7615], ["O", 0.8767, 0.3954, 0.9183], ["O", 0.5824, 0.121, 0.9128], ["O", 0.0545, 0.401, 0.6947], ["O", 0.4706, 0.4847, 0.9651], ["Hf", 0.3673, 0.2484, 0.707], ["O", 0.1701, 0.2868, 0.9143], ["O", 0.3465, 0.6773, 0.6229], ["O", 0.6647, 0.3403, 0.9651], ["O", 0.5731, 0.8906, 0.8978], ["O", 0.0048, 0.5, 0.9669], ["Hf", 0.9769, 0.3293, 0.6528], ["O", 0.6591, 0.0089, 0.6641], ["Hf", 0.3289, 0.3468, 0.645], ["Hf", 0.4373, 0.734, 0.766], ["Hf", 0.2045, 0.5796, 0.7158], ["O", 0.6226, 0.7664, 0.6749], ["O", 0.3856, 0.2225, 0.8939], ["Hf", 0.8407, 0.8692, 0.7512], ["O", 0.5305, 0.4315, 0.7307], ["O", 0.7919, 0.3089, 0.6685], ["O", 0.6839, 0.5206, 0.6812], ["O", 0.2101, 0.8271, 0.7951], ["O", 0.9884, 0.3174, 0.751], ["O", 0.828, 0.6652, 0.6218], ["O", 0.7906, 0.7267, 0.7174], ["Hf", 0.8122, 0.5361, 0.9244], ["Hf", 0.2482, 0.0359, 0.7641], ["O", 0.9474, 0.2372, 0.8119], ["Hf", 0.8466, 0.5745, 0.7123], ["Hf", 0.5586, 0.7239, 0.8752], ["O", 0.1531, 0.3459, 0.9657], ["O", 0.2709, 0.2255, 0.7473], ["O", 0.0922, 0.9698, 0.9031], ["O", 0.9588, 0.6041, 0.6763]]}, "structure_after_r2scan": {"lattice_angstrom": [[9.228, 5.328, 0.0], [-9.228, 5.328, 0.0], [0.0, 0.0, 46.64]], "sites_fractional": [["Si", 0.9978, 0.4964, 0.588], ["Si", 0.1661, 0.8327, 0.5884], ["Si", 0.9988, 0.9986, 0.587], ["Si", 0.1662, 0.3345, 0.5877], ["Si", 0.3359, 0.668, 0.5884], ["Si", 0.3321, 0.1649, 0.587], ["Si", 0.5005, 0.498, 0.5872], ["Si", 0.6651, 0.8316, 0.5872], ["Si", 0.4995, 0.9975, 0.5874], ["Si", 0.6638, 0.3276, 0.5881], ["Si", 0.8324, 0.6657, 0.5873], ["Si", 0.8355, 0.165, 0.5879], ["C", 0.1658, 0.665, 0.5755], ["C", 0.3328, 0.999, 0.5743], ["C", 0.1656, 0.167, 0.5745], ["C", 0.3332, 0.4993, 0.5746], ["C", 0.4998, 0.8325, 0.5737], ["C", 0.4997, 0.3307, 0.5742], ["C", 0.6657, 0.6652, 0.5741], ["C", 0.833, 0.9983, 0.5741], ["C", 0.6677, 0.1646, 0.5745], ["C", 0.8312, 0.4969, 0.5746], ["C", 0.9997, 0.8326, 0.5741], ["C", 0.0007, 0.3326, 0.5742], ["Si", 0.1664, 0.6664, 0.5343], ["Si", 0.3332, 0.9997, 0.5338], ["Si", 0.1663, 0.1669, 0.5337], ["Si", 0.333, 0.4999, 0.5339], ["Si", 0.4999, 0.8332, 0.5336], ["Si", 0.5002, 0.3327, 0.5337], ["Si", 0.6663, 0.6663, 0.5337], ["Si", 0.8331, 0.9996, 0.5336], ["Si", 0.667, 0.1663, 0.5339], ["Si", 0.8327, 0.4991, 0.5339], ["Si", 0.9999, 0.8331, 0.5337], ["Si", 0.0004, 0.3333, 0.5337], ["C", 0.1667, 0.5, 0.5202], ["C", 0.3333, 0.8333, 0.5202], ["C", 0.1667, 1.0, 0.5202], ["C", 0.3333, 0.3333, 0.5202], ["C", 0.5, 0.6667, 0.5202], ["C", 0.5, 0.1667, 0.5202], ["C", 0.6667, 0.5, 0.5202], ["C", 0.8333, 0.8333, 0.5202], ["C", 0.6667, 1.0, 0.5202], ["C", 0.8333, 0.3333, 0.5202], ["C", 0.0, 0.6667, 0.5202], ["C", 0.0, 0.1667, 0.5202], ["Si", 0.1667, 0.5, 0.4796], ["Si", 0.3333, 0.8333, 0.4796], ["Si", 0.1667, 1.0, 0.4796], ["Si", 0.3333, 0.3333, 0.4796], ["Si", 0.5, 0.6667, 0.4796], ["Si", 0.5, 0.1667, 0.4796], ["Si", 0.6667, 0.5, 0.4796], ["Si", 0.8333, 0.8333, 0.4796], ["Si", 0.6667, 1.0, 0.4796], ["Si", 0.8333, 0.3333, 0.4796], ["Si", 0.0, 0.6667, 0.4796], ["Si", 0.0, 0.1667, 0.4796], ["C", 0.1667, 0.6667, 0.4661], ["C", 0.3333, 0.0, 0.4661], ["C", 0.1667, 0.1667, 0.4661], ["C", 0.3333, 0.5, 0.4661], ["C", 0.5, 0.8333, 0.4661], ["C", 0.5, 0.3333, 0.4661], ["C", 0.6667, 0.6667, 0.4661], ["C", 0.8333, 0.0, 0.4661], ["C", 0.6667, 0.1667, 0.4661], ["C", 0.8333, 0.5, 0.4661], ["C", 0.0, 0.8333, 0.4661], ["C", 0.0, 0.3333, 0.4661], ["Si", 0.1667, 0.6667, 0.4256], ["Si", 0.3333, 0.0, 0.4256], ["Si", 0.1667, 0.1667, 0.4256], ["Si", 0.3333, 0.5, 0.4256], ["Si", 0.5, 0.8333, 0.4256], ["Si", 0.5, 0.3333, 0.4256], ["Si", 0.6667, 0.6667, 0.4256], ["Si", 0.8333, 0.0, 0.4256], ["Si", 0.6667, 0.1667, 0.4256], ["Si", 0.8333, 0.5, 0.4256], ["Si", 0.0, 0.8333, 0.4256], ["Si", 0.0, 0.3333, 0.4256], ["C", 1.0, 0.5, 0.4122], ["C", 0.1667, 0.8333, 0.4122], ["C", 0.0, 0.0, 0.4122], ["C", 0.1667, 0.3333, 0.4122], ["C", 0.3333, 0.6667, 0.4122], ["C", 0.3333, 0.1667, 0.4122], ["C", 0.5, 0.5, 0.4122], ["C", 0.6667, 0.8333, 0.4122], ["C", 0.5, 1.0, 0.4122], ["C", 0.6667, 0.3333, 0.4122], ["C", 0.8333, 0.6667, 0.4122], ["C", 0.8333, 0.1667, 0.4122], ["Si", 1.0, 0.5, 0.3716], ["Si", 0.1667, 0.8333, 0.3716], ["Si", 0.0, 0.0, 0.3716], ["Si", 0.1667, 0.3333, 0.3716], ["Si", 0.3333, 0.6667, 0.3716], ["Si", 0.3333, 0.1667, 0.3716], ["Si", 0.5, 0.5, 0.3716], ["Si", 0.6667, 0.8333, 0.3716], ["Si", 0.5, 1.0, 0.3716], ["Si", 0.6667, 0.3333, 0.3716], ["Si", 0.8333, 0.6667, 0.3716], ["Si", 0.8333, 0.1667, 0.3716], ["C", 0.1667, 0.6667, 0.3581], ["C", 0.3333, 0.0, 0.3581], ["C", 0.1667, 0.1667, 0.3581], ["C", 0.3333, 0.5, 0.3581], ["C", 0.5, 0.8333, 0.3581], ["C", 0.5, 0.3333, 0.3581], ["C", 0.6667, 0.6667, 0.3581], ["C", 0.8333, 0.0, 0.3581], ["C", 0.6667, 0.1667, 0.3581], ["C", 0.8333, 0.5, 0.3581], ["C", 0.0, 0.8333, 0.3581], ["C", 0.0, 0.3333, 0.3581], ["H", 0.1667, 0.6667, 0.3352], ["H", 0.3333, 0.0, 0.3352], ["H", 0.1667, 0.1667, 0.3352], ["H", 0.3333, 0.5, 0.3352], ["H", 0.5, 0.8333, 0.3352], ["H", 0.5, 0.3333, 0.3352], ["H", 0.6667, 0.6667, 0.3352], ["H", 0.8333, 0.0, 0.3352], ["H", 0.6667, 0.1667, 0.3352], ["H", 0.8333, 0.5, 0.3352], ["H", 0.0, 0.8333, 0.3352], ["H", 0.0, 0.3333, 0.3352], ["Si", 0.9992, 0.5011, 0.0014], ["Si", 0.1666, 0.8367, 0.0001], ["Si", 0.9993, 0.0021, 0.0004], ["Si", 0.1655, 0.3357, 0.0006], ["Si", 0.3358, 0.6669, 1.0], ["Si", 0.3336, 0.1674, 0.9994], ["Si", 0.4968, 0.4983, 0.9997], ["Si", 0.6676, 0.8363, 0.9988], ["Si", 0.5022, 0.0031, 0.9991], ["Si", 0.6673, 0.3334, 0.0004], ["Si", 0.8327, 0.6653, 0.9995], ["Si", 0.8341, 0.1685, 0.0003], ["C", 0.1681, 0.6687, 0.013], ["C", 0.3343, 0.001, 0.0129], ["C", 0.1675, 0.1687, 0.0129], ["C", 0.3327, 0.5009, 0.0139], ["C", 0.5004, 0.835, 0.0126], ["C", 0.5005, 0.3336, 0.0132], ["C", 0.6663, 0.6675, 0.012], ["C", 0.8331, 0.0015, 0.0135], ["C", 0.6673, 0.1675, 0.0136], ["C", 0.8327, 0.5003, 0.0136], ["C", 0.9989, 0.8335, 0.0133], ["C", 0.9991, 0.3348, 0.0139], ["Si", 0.1672, 0.6671, 0.0539], ["Si", 0.3336, 0.0001, 0.0537], ["Si", 0.1671, 0.1671, 0.0537], ["Si", 0.3332, 0.5002, 0.0541], ["Si", 0.5001, 0.8337, 0.0535], ["Si", 0.4999, 0.3332, 0.0537], ["Si", 0.6667, 0.667, 0.0533], ["Si", 0.833, 0.0, 0.0538], ["Si", 0.6666, 0.1665, 0.0539], ["Si", 0.8328, 0.4999, 0.0541], ["Si", 0.9995, 0.8332, 0.0538], ["Si", 0.9996, 0.3333, 0.0542], ["C", 0.1667, 0.5, 0.0674], ["C", 0.3333, 0.8333, 0.0674], ["C", 0.1667, 1.0, 0.0674], ["C", 0.3333, 0.3333, 0.0674], ["C", 0.5, 0.6667, 0.0674], ["C", 0.5, 0.1667, 0.0674], ["C", 0.6667, 0.5, 0.0674], ["C", 0.8333, 0.8333, 0.0674], ["C", 0.6667, 1.0, 0.0674], ["C", 0.8333, 0.3333, 0.0674], ["C", 0.0, 0.6667, 0.0674], ["C", 0.0, 0.1667, 0.0674], ["Si", 0.1667, 0.5, 0.108], ["Si", 0.3333, 0.8333, 0.108], ["Si", 0.1667, 1.0, 0.108], ["Si", 0.3333, 0.3333, 0.108], ["Si", 0.5, 0.6667, 0.108], ["Si", 0.5, 0.1667, 0.108], ["Si", 0.6667, 0.5, 0.108], ["Si", 0.8333, 0.8333, 0.108], ["Si", 0.6667, 1.0, 0.108], ["Si", 0.8333, 0.3333, 0.108], ["Si", 0.0, 0.6667, 0.108], ["Si", 0.0, 0.1667, 0.108], ["C", 0.1667, 0.6667, 0.1215], ["C", 0.3333, 0.0, 0.1215], ["C", 0.1667, 0.1667, 0.1215], ["C", 0.3333, 0.5, 0.1215], ["C", 0.5, 0.8333, 0.1215], ["C", 0.5, 0.3333, 0.1215], ["C", 0.6667, 0.6667, 0.1215], ["C", 0.8333, 0.0, 0.1215], ["C", 0.6667, 0.1667, 0.1215], ["C", 0.8333, 0.5, 0.1215], ["C", 0.0, 0.8333, 0.1215], ["C", 0.0, 0.3333, 0.1215], ["Si", 0.1667, 0.6667, 0.162], ["Si", 0.3333, 0.0, 0.162], ["Si", 0.1667, 0.1667, 0.162], ["Si", 0.3333, 0.5, 0.162], ["Si", 0.5, 0.8333, 0.162], ["Si", 0.5, 0.3333, 0.162], ["Si", 0.6667, 0.6667, 0.162], ["Si", 0.8333, 0.0, 0.162], ["Si", 0.6667, 0.1667, 0.162], ["Si", 0.8333, 0.5, 0.162], ["Si", 0.0, 0.8333, 0.162], ["Si", 0.0, 0.3333, 0.162], ["C", 1.0, 0.5, 0.1753], ["C", 0.1667, 0.8333, 0.1753], ["C", 0.0, 0.0, 0.1753], ["C", 0.1667, 0.3333, 0.1753], ["C", 0.3333, 0.6667, 0.1753], ["C", 0.3333, 0.1667, 0.1753], ["C", 0.5, 0.5, 0.1753], ["C", 0.6667, 0.8333, 0.1753], ["C", 0.5, 1.0, 0.1753], ["C", 0.6667, 0.3333, 0.1753], ["C", 0.8333, 0.6667, 0.1753], ["C", 0.8333, 0.1667, 0.1753], ["Si", 1.0, 0.5, 0.2159], ["Si", 0.1667, 0.8333, 0.2159], ["Si", 0.0, 0.0, 0.2159], ["Si", 0.1667, 0.3333, 0.2159], ["Si", 0.3333, 0.6667, 0.2159], ["Si", 0.3333, 0.1667, 0.2159], ["Si", 0.5, 0.5, 0.2159], ["Si", 0.6667, 0.8333, 0.2159], ["Si", 0.5, 1.0, 0.2159], ["Si", 0.6667, 0.3333, 0.2159], ["Si", 0.8333, 0.6667, 0.2159], ["Si", 0.8333, 0.1667, 0.2159], ["C", 0.1667, 0.6667, 0.2295], ["C", 0.3333, 0.0, 0.2295], ["C", 0.1667, 0.1667, 0.2295], ["C", 0.3333, 0.5, 0.2295], ["C", 0.5, 0.8333, 0.2295], ["C", 0.5, 0.3333, 0.2295], ["C", 0.6667, 0.6667, 0.2295], ["C", 0.8333, 0.0, 0.2295], ["C", 0.6667, 0.1667, 0.2295], ["C", 0.8333, 0.5, 0.2295], ["C", 0.0, 0.8333, 0.2295], ["C", 0.0, 0.3333, 0.2295], ["H", 0.1667, 0.6667, 0.2524], ["H", 0.3333, 0.0, 0.2524], ["H", 0.1667, 0.1667, 0.2524], ["H", 0.3333, 0.5, 0.2524], ["H", 0.5, 0.8333, 0.2524], ["H", 0.5, 0.3333, 0.2524], ["H", 0.6667, 0.6667, 0.2524], ["H", 0.8333, 0.0, 0.2524], ["H", 0.6667, 0.1667, 0.2524], ["H", 0.8333, 0.5, 0.2524], ["H", 0.0, 0.8333, 0.2524], ["H", 0.0, 0.3333, 0.2524], ["O", 0.2526, 0.0872, 0.8021], ["O", 0.2311, 0.581, 0.7667], ["O", 0.5938, 0.3612, 0.7857], ["Hf", 0.0788, 0.6668, 0.769], ["Hf", 0.2538, 0.7422, 0.8355], ["Hf", 0.1576, 0.6595, 0.942], ["O", 0.7792, 0.7551, 0.8531], ["O", 0.4308, 0.4202, 0.684], ["Hf", 0.9003, 0.1919, 0.7162], ["O", 0.982, 0.4758, 0.6233], ["O", 0.25, 0.3368, 0.7945], ["O", 0.0795, 0.7214, 0.8526], ["Hf", 0.821, 0.5086, 0.6481], ["Hf", 0.3645, 0.4844, 0.8318], ["O", 0.7519, 0.2016, 0.7853], ["O", 0.3298, 0.6588, 0.9641], ["O", 0.4992, 0.9962, 0.6223], ["Hf", 0.1039, 0.1152, 0.8188], ["O", 0.5794, 0.8834, 0.7914], ["O", 0.3432, 0.1641, 0.9644], ["O", 0.5297, 0.4722, 0.8539], ["O", 0.7224, 0.0269, 0.8449], ["O", 0.3474, 0.6331, 0.6823], ["O", 0.67, 0.852, 0.9639], ["Hf", 0.9514, 0.7841, 0.873], ["O", 0.9395, 0.1366, 0.6751], ["O", 0.487, 0.5648, 0.9059], ["Hf", 0.9721, 0.8477, 0.9381], ["Hf", 0.821, 0.934, 0.6549], ["Hf", 0.6046, 0.6046, 0.7064], ["O", 0.1667, 0.3389, 0.625], ["O", 0.1785, 0.5165, 0.9192], ["O", 0.0001, 0.0002, 0.6229], ["O", 0.492, 0.4821, 0.6223], ["O", 0.0103, 0.6819, 0.9187], ["O", 0.8391, 0.1732, 0.9649], ["Hf", 0.4987, 0.1875, 0.9379], ["Hf", 0.6084, 0.1339, 0.6554], ["Hf", 0.5852, 0.0388, 0.8708], ["O", 0.3008, 0.0103, 0.7186], ["O", 0.8162, 0.777, 0.9091], ["O", 0.4812, 0.5708, 0.7947], ["Hf", 0.4476, 0.4035, 0.7667], ["O", 0.0898, 0.6289, 0.7275], ["Hf", 0.1368, 0.9705, 0.6504], ["O", 0.627, 0.2422, 0.8582], ["O", 0.9635, 0.4688, 0.7908], ["O", 0.6521, 0.7434, 0.7467], ["O", 0.8408, 0.6584, 0.9639], ["O", 0.6816, 0.0671, 0.7185], ["O", 0.2483, 0.1575, 0.6739], ["O", 0.3203, 0.1678, 0.6227], ["O", 0.4415, 0.6763, 0.8521], ["Nb", 0.4789, 0.9875, 0.7184], ["O", 0.6024, 0.3871, 0.9196], ["O", 0.3998, 0.5275, 0.7357], ["O", 0.8513, 0.1678, 0.6229], ["Hf", 0.0006, 0.2872, 0.9324], ["O", 0.7876, 0.5308, 0.8844], ["O", 0.2032, 0.5311, 0.8231], ["O", 0.2316, 0.275, 0.8499], ["O", 0.0703, 0.8554, 0.7592], ["O", 0.5369, 0.1886, 0.6913], ["Nb", 0.0951, 0.386, 0.7877], ["O", 0.9619, 0.88, 0.6716], ["Hf", 0.2021, 0.15, 0.8862], ["Nb", 0.5989, 0.3775, 0.8768], ["Hf", 0.767, 0.0409, 0.8046], ["Hf", 0.4803, 0.7911, 0.6554], ["O", 0.1644, 0.8445, 0.6232], ["O", 0.9953, 0.9977, 0.9656], ["O", 0.6664, 0.8335, 0.6222], ["O", 0.3937, 0.9175, 0.8565], ["O", 0.4246, 0.9243, 0.6771], ["O", 0.4799, 0.0563, 0.7571], ["Hf", 0.6885, 1.0, 0.9352], ["Nb", 0.7606, 0.368, 0.7706], ["O", 0.4026, 0.7906, 0.7315], ["O", 0.9203, 0.0296, 0.7314], ["O", 0.5172, 0.0204, 0.9636], ["O", 0.8097, 0.351, 0.7317], ["O", 0.0602, 0.996, 0.8545], ["O", 0.9074, 0.9662, 0.7927], ["Hf", 0.3405, 0.4801, 0.9351], ["O", 0.1591, 0.8315, 0.9645], ["O", 0.6603, 0.3176, 0.624], ["O", 0.8792, 0.0965, 0.9154], ["O", 0.8592, 0.5811, 0.7613], ["O", 0.8771, 0.3641, 0.9183], ["O", 0.5961, 0.1056, 0.9131], ["O", 0.0772, 0.3855, 0.6946], ["O", 0.476, 0.4873, 0.9653], ["Hf", 0.3941, 0.233, 0.7074], ["O", 0.1903, 0.283, 0.9143], ["O", 0.3501, 0.6756, 0.6229], ["O", 0.6716, 0.3329, 0.9648], ["O", 0.6041, 0.883, 0.8978], ["O", 0.9997, 0.5078, 0.9653], ["Hf", 0.989, 0.3245, 0.6529], ["O", 0.6723, 0.9956, 0.6631], ["Hf", 0.3374, 0.3407, 0.6466], ["Hf", 0.4737, 0.7194, 0.7666], ["Hf", 0.235, 0.5585, 0.7169], ["O", 0.6424, 0.754, 0.6758], ["O", 0.4013, 0.1954, 0.8952], ["Hf", 0.8765, 0.8568, 0.7516], ["O", 0.5653, 0.416, 0.7311], ["O", 0.8065, 0.3064, 0.6677], ["O", 0.7104, 0.5119, 0.6821], ["O", 0.241, 0.8088, 0.7959], ["O", 0.0352, 0.3083, 0.7513], ["O", 0.8319, 0.6609, 0.6221], ["O", 0.8281, 0.7121, 0.7183], ["Hf", 0.8139, 0.4949, 0.9304], ["Hf", 0.281, 0.019, 0.7651], ["O", 0.9856, 0.224, 0.8126], ["Hf", 0.8765, 0.5551, 0.7119], ["Hf", 0.6135, 0.7187, 0.8784], ["O", 0.1578, 0.345, 0.9657], ["O", 0.3074, 0.2118, 0.7487], ["O", 0.1054, 0.9538, 0.9056], ["O", 0.9826, 0.5917, 0.6753]]}, "definitions": "The barrier for holes is the channel's valence edge less the insulator's, and that for electrons is the insulator's conduction edge less the channel's. By our own rule, the glass's valence edge passes over one filled level for every 20 anions, which in oxides usually puts it 0.2 to 0.7 eV under the highest, and with nitrogen can put it further. Its conduction edge passes over up to as many empty levels that are spread over fewer than ten atoms.", "run_times": ["r²SCAN and HSE06 on the channel's crystal (8 atoms): 8 s on 16 vCPUs (Intel Xeon).", "melt, quench and vibrations of the glass with PET-MAD, 6 runs (110 atoms): 1,547 to 1,748 s each on 4 vCPUs (AMD EPYC).", "r²SCAN relaxation of the glass in the DFT code, 6 runs (110 atoms): 543 to 1,457 s each on 16 vCPUs (Intel Xeon).", "levels of the glass in the DFT code, once with HSE06 and twice with dielectric-dependent PBE0, 6 runs (110 atoms): 823 to 1,585 s each on 16 vCPUs (Intel Xeon).", "melt and quench of the insulator on the channel with PET-MAD, 10 runs (290 atoms): 942 to 1,781 s each on 16 vCPUs (AMD EPYC, Intel Xeon).", "r²SCAN relaxation of the stack in the DFT code, 10 runs (386 atoms): 286 to 1,109 s each on 16 vCPUs (Intel Xeon)."]}